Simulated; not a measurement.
{"formula": "Sr6Mn2RuO12", "space_group": "C2/m", "property": "magnetic ground state among collinear orders", "method": {"name": "r²SCAN+U (U = 1.7 eV on Mn)", "program": "dft", "known_error": "On oxides and halides with a U in our tests, it told rightly whether a magnet has a net moment or is an antiferromagnet in 158 of 184, missed measured ordered moments by 0.3 μB on average, and gave an order to 10 of 11 that really have none. Its competing phases and elements may have used one too. Put on one zero, their energies agreed within 0.13 meV per atom in nine of ten, but about one magnetic run in fifty ended in another state."}, "notes": ["The moments are spins alone, and a site's is that within a sphere whose radius is about 0.4 of its atom's shortest bond. That holds only a third to three quarters of a 4d or 5d ion's spin.", "A label such as O2 counts that element's sites, in the structure's order.", "The polarisation is averaged over about 0.1 eV."], "caution": "Some of these results are doubtful; see the notes after them.", "values": {"magnetic_order": "ferrimagnetic", "kind_of_order_is_decided_in_this_method": true, "net_moment_μB_per_formula_unit": 4.0, "magnetisation_T": 0.17, "site_moments_μB": {"Mn": 3.04, "Ru": -1.46, "O2": -0.09, "O3": -0.04, "O4": -0.04, "O5": -0.13}, "spin_polarisation_at_fermi_level_percent": 100, "whole_band_gap_of_the_insulating_spin_eV": 2.88, "list_of_orders": [{"order": "spins opposed in none of the Mn–Mn pairs at 3.84 Å, all of the Mn–Ru pairs at 3.92 Å and none at 6.78 Å", "energy_meV_per_magnetic_atom": -27}, {"order": "the ground state's order (spins opposed in none of the Mn–Mn pairs at 3.84 Å, all of the Mn–Ru pairs at 3.92 Å and all at 6.78 Å)", "energy_meV_per_magnetic_atom": -27}, {"order": "parallel spins", "energy_meV_per_magnetic_atom": 0}, {"order": "spins opposed in all of the Mn–Mn pairs at 3.84 Å, all of the Mn–Ru pairs at 3.92 Å and all at 6.78 Å", "energy_meV_per_magnetic_atom": 106}]}, "structure": {"cell": {"a": 16.482, "b": 5.49, "c": 6.799, "beta": 113.8}, "sites": [["Sr", "4i", 0.1221, 0, 0.7159], ["Sr", "4i", 0.2176, 0, 0.2885], ["Sr", "4i", 0.4517, 0, 0.7091], ["Mn", "4i", 0.3318, 0, 0.9996], ["Ru", "2a", 0, 0, 0], ["O", "4e", 0.25, 0.25, 0], ["O", "4i", 0.0533, 0, 0.3193], ["O", "4i", 0.2814, 0, 0.6867], ["O", "4i", 0.3857, 0, 0.3135], ["O", "8j", 0.0824, 0.2486, 0]], "relaxed_in": "r²SCAN+U (U = 1.7 eV on Mn)", "starting_structure": "a guess, made by putting other elements into another crystal's structure, and relaxing or resizing it with learned potentials"}, "ground_state": {"method": "r²SCAN+U", "program": "dft", "energy_above_hull_meV_per_atom": 0}, "notes_on_the_results": {"notes": ["By their coarse meshes of k-points, the list's energies can be several meV off.", "Spins are parallel out to 3.85 Å, and opposed in all of the Mn–Ru pairs at 3.90 Å and in all at 5.47 Å. The pairs that O bridges at over 140° are Mn–O–Mn at 3.85 Å (180°), all parallel; and Mn–O–Ru at 3.90 Å (179°), all opposed.", "This is the lowest state found from 13 collinear starts. The list's distances and energies, per Mn or Ru atom, are from rougher runs with fewer k-points, on the structure relaxed from parallel spins. With the two compared states relaxed and with the full k-points, this state lies 32 meV per Mn or Ru atom below parallel spins. The list leaves out further states, from 0.0 up.", "The electrons with a U may settle in several states, and this is the lowest that a search found in this cell.", "It is a half-metal, with its gap in the minority spin.", "The crystal comes out as a metal with its U, which suits insulators: a U favours moments, and an order of charges or orbitals that would open a gap can be missed.", "The ground state leaves out spin–orbit coupling, which is strong on Ru, and can change or remove the moments, and with them the order and any gap."]}}